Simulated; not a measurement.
{"formula": "Mg16PtZn12", "space_group": "Cm", "property": "Bader charges", "method": {"name": "r²SCAN, with Bader's analysis of the density", "program": "our DFT code", "known_error": "In our tests on over 100 crystals, our DFT code's and VASP's mean charges of an element differed by 0.01 e in the median, and by about 0.3 e at most, in perchlorates, where our DFT code's match a calculation with all the electrons."}, "notes": ["Sites are numbered by element in the order of the structure's list, and are given only where an element's atoms differ by 0.05 e or more.", "A Bader charge is not an oxidation state: in a salt it's usually smaller, and in an alloy it also counts how the atoms share the space.", "Our own script averages the atoms' charges, and gives any maximum of the density on a bond between two like atoms of a non-metal or metalloid to those atoms.", "Electrons between the atoms, as in an electride, count as an atom's unless the density has a maximum there.", "The values leave out spin–orbit coupling."], "structure": {"cell": {"a": 10.161, "b": 13.898, "c": 8.807, "beta": 123.98}, "sites": [["Mg", "2a", 0, 0, 0], ["Mg", "2a", 0.0623, 0, 0.6872], ["Mg", "2a", 0.3264, 0, 0.3501], ["Mg", "2a", 0.6086, 0, 0.3224], ["Mg", "4b", 0.0246, 0.2994, 0.3324], ["Mg", "4b", 0.0313, 0.3818, 0.995], ["Mg", "4b", 0.2163, 0.1887, 0.6933], ["Mg", "4b", 0.3223, 0.3193, 0.0086], ["Mg", "4b", 0.3481, 0.3451, 0.4171], ["Mg", "4b", 0.464, 0.1546, 0.6192], ["Pt", "2a", 0.3309, 0, 0.668], ["Zn", "2a", 0.6507, 0, 0.8326], ["Zn", "2a", 0.8134, 0, 0.185], ["Zn", "4b", 0.0162, 0.1876, 0.835], ["Zn", "4b", 0.0857, 0.093, 0.3663], ["Zn", "4b", 0.1794, 0.191, 0.1954], ["Zn", "4b", 0.2532, 0.4022, 0.6584], ["Zn", "4b", 0.2835, 0.0933, 0.0335]], "relaxed_in": "r²SCAN", "starting_structure": "a calculated one from the Alexandria database"}, "values": {"mean_charges_e": {"Mg": 1.44, "Pt": -3.12, "Zn": -1.66}, "charges_of_unlike_sites_e": {"Mg1": 1.56, "Mg2": 1.49, "Mg3": 1.47, "Mg4": 1.31, "Mg5": 1.39, "Mg6": 1.48, "Mg7": 1.44, "Mg8": 1.48, "Mg9": 1.39, "Mg10": 1.43, "Zn1": -1.04, "Zn2": -1.83, "Zn3": -1.77, "Zn4": -1.32, "Zn5": -1.64, "Zn6": -2.11, "Zn7": -1.69}, "mean_basin_volumes_Å3": {"Mg": 7.4, "Pt": 38.9, "Zn": 29.8}}, "ground_state": {"method": "r²SCAN", "program": "our DFT code", "energy_above_hull_meV_per_atom": 41, "magnetic_order": "none"}, "run_times": {"this_property": ["Our DFT code, r²SCAN single point with Bader charges (29 atoms, 180 k-points): 4.3 min on 16 vCPUs (Intel Xeon)."]}}